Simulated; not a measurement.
{"formula": "BaOs2O8", "space_group": "C2/m", "property": "a calculation that gave no result", "of": {"calculation": "magnetocrystalline anisotropy", "settings": {"functional": "r2SCAN", "self-consistent": false}}, "method": {"name": "magnetocrystalline anisotropy, for the crystal as relaxed in r²SCAN+rVV10", "program": "dft"}, "notes": ["The remaining notes are on the crystal's structure and ground state.", "r²SCAN+rVV10 can choose the wrong magnetic order, or give one to a crystal that really has none."], "caution": "The crystal's structure or ground state is in some doubt; see the notes after the results.", "structure": {"cell": {"a": 13.538, "b": 5.701, "c": 4.635, "beta": 108.01}, "sites": [["Ba", "2a", 0, 0, 0], ["Os", "4i", 0.3479, 0, 0.4338], ["O", "4i", 0.2154, 0, 0.2447], ["O", "4i", 0.391, 0, 0.8296], ["O", "8j", 0.1044, 0.2335, 0.6477]], "relaxed_in": "r²SCAN+rVV10", "starting_structure": "a calculated one, made by putting other elements into a structure from the Materials Project or the Crystallography Open Database and relaxing it with the learned potential PET-OMat"}, "ground_state": {"method": "r²SCAN+rVV10", "program": "dft", "energy_above_hull_meV_per_atom": 56, "magnetic_order": "antiferromagnetic"}, "notes_on_the_results": {"notes": ["The anisotropy is not settled, since second variation couldn't be solved, and self-consistent runs alone aren't made for an order of so low a symmetry. The finest k-mesh has 50 points, with a smearing of 0.05 eV.", "The remaining notes are on the crystal's structure and ground state.", "The crystal's relaxation began in space group P-3m1 with 11 atoms in the primitive cell, and didn't keep that symmetry.", "In r²SCAN+rVV10, a gap as narrow as this crystal's is often half the real one, or less."]}, "run_times": {"this_calculation": ["r²SCAN single point with force-theorem magnetic anisotropy, stopped by an error (22 atoms, 50 k-points, spin-polarised): 46 s on 16 vCPUs (Intel Xeon).", "r²SCAN single point (22 atoms, 50 k-points, spin-polarised): 28 s on 16 vCPUs (Intel Xeon).", "pymatgen, Ewald sums of magnetic dipoles: 1 s on 4 vCPUs (Intel Xeon).", "Together these used 20 vCPU-minutes."]}}